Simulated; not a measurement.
{"formula": "KCuF5", "space_group": "Immm", "property": "a calculation that gave no result", "of": {"calculation": "a fit to the energies of spin orders", "settings": {"transition": "Néel"}}, "method": {"name": "a fit to the energies of spin orders, for the crystal as relaxed in r²SCAN", "program": "The DFT code for the ground state"}, "notes": ["The remaining notes are on the crystal's structure and ground state.", "r²SCAN can choose the wrong magnetic order, or give one to a crystal that really has none."], "caution": "The crystal's structure or ground state is in some doubt; see the notes after the results.", "structure": {"cell": {"a": 3.899, "b": 5.87, "c": 8.517}, "sites": [["K", "2a", 0, 0, 0], ["Cu", "2c", 0.5, 0.5, 0], ["F", "2d", 0.5, 0, 0.5], ["F", "8l", 0, 0.2156, 0.3567]], "relaxed_in": "r²SCAN", "starting_structure": "a calculated one from the Alexandria database"}, "ground_state": {"method": "r²SCAN", "program": "dft", "energy_above_hull_meV_per_atom": 20, "magnetic_order": "antiferromagnetic"}, "notes_on_the_results": {"notes": ["The calculation in r²SCAN gave no ordering temperature. The couplings were to be fitted to the energies of collinear orders. 18 runs were made, in cells of up to 28 atoms, of which 16 are left out, for moments that changed their sizes or directions. The k-meshes have 96 points. That leaves too few to fix the couplings, so there are no values. Spins that turn over or change size with their order don't follow a Heisenberg model.", "The remaining notes are on the crystal's structure and ground state.", "Without a U, the gap in r²SCAN of a compound with moments on an open d shell can be several times too narrow."]}, "run_times": {"this_calculation": ["r²SCAN single point, 10 runs (14 atoms, 96 k-points, spin-polarised): 17 to 41 s each on 4 vCPUs (Intel Xeon), summing to 4.8 min.", "r²SCAN single point, 24 runs (spin-polarised): from 9 s (14 atoms, 120 k-points) to 39 s (28 atoms, 50 k-points) on 16 vCPUs (Intel Xeon), summing to 8.2 min.", "Together these used 2.5 vCPU-hours."]}}